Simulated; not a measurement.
{"formula": "CsYbCoO3", "space_group": "Cmcm", "property": "electric field gradients and quadrupole couplings", "method": {"name": "r²SCAN+U (U = 2.3 eV on Co)", "program": "dft", "known_error": "In our tests on 74 crystals, none a known magnet or with a U, 83 quadrupole couplings lay typically 10% from the measured ones, but small ones can be far off, and in four salts with nearly degenerate d orbitals Fe's Mössbauer splittings were mostly 1.6 to 3 times too large."}, "notes": ["The gradients are for atoms at rest. Vzz is the tensor's principal value of largest size. A coupling is the size of eQVzz/h, for the isotope's tabulated quadrupole moment Q (Stone, IAEA, INDC(NDS)-0833, 2021). A site's number counts its element's sites in the structure's order.", "Spin–orbit coupling is left out, which can move the gradients at and beside Yb. In our tests it moved some heavy elements' by next to nothing, and Bi's in Bi₂Se₃ by over half.", "The gradients are those of the magnetic state, whose order, uneven filling of the orbitals or slight distortion can give a site a gradient or an asymmetry that the structure's symmetry forbids. Where it makes a site's atoms differ, the largest is given. An NQR line leaves out the hyperfine field of that order, which would split it.", "The remaining notes are on the crystal's structure and ground state.", "r²SCAN binds trivalent Yb too weakly, by about 0.6 eV for each Yb atom beyond its usual error, and divalent YbCl₂ by 0.4, in our tests against measurement. It also puts Yb's filled 4f levels too high, which narrows the gap of a compound of divalent Yb or closes it.", "Beside the open 4f shell of trivalent Ce, Eu or Yb, the gap in r²SCAN+U usually opens at the 4f levels, and was 4 to 8 times too narrow in our tests on five oxides.", "r²SCAN+U can choose the wrong magnetic order, or give one to a crystal that really has none."], "caution": "The crystal's structure or ground state is in some doubt; see the notes after the results.", "structure": {"cell": {"a": 3.525, "b": 13.249, "c": 9.089}, "sites": [["Cs", "4c", 0, 0.2753, 0.25], ["Yb", "4a", 0, 0, 0], ["Co", "4c", 0, 0.5484, 0.25], ["O", "4c", 0, 0.9724, 0.25], ["O", "8f", 0, 0.3994, 0.5522]], "relaxed_in": "r²SCAN+U (U = 2.3 eV on Co)", "starting_structure": "a calculated one from the Open Quantum Materials Database"}, "values": {"sites": {"Cs": {"Vzz_1e21_V_per_m2": 10.2, "asymmetry": 0.07, "isotope": "133Cs", "quadrupole_coupling_size_MHz": 0.844, "highest_NQR_line_MHz": 0.181}, "Yb": {"Vzz_1e21_V_per_m2": null}, "Co": {"Vzz_1e21_V_per_m2": 9.54, "asymmetry": 0.34, "Vzz_axis": "along b", "isotope": "59Co", "quadrupole_coupling_size_MHz": 96.9, "highest_NQR_line_MHz": 20.5}, "O1": {"Vzz_1e21_V_per_m2": 4.07, "asymmetry": 0.67, "isotope": "17O", "quadrupole_coupling_size_MHz": 2.52, "highest_NQR_line_MHz": 0.704}, "O2": {"Vzz_1e21_V_per_m2": 3.54, "asymmetry": 0.34, "isotope": "17O", "quadrupole_coupling_size_MHz": 2.19, "highest_NQR_line_MHz": 0.643}}}, "ground_state": {"method": "r²SCAN+U", "program": "dft", "energy_above_hull_meV_per_atom": 27, "magnetic_order": "antiferromagnetic"}, "notes_on_the_results": {"notes": ["In 10²¹ V/m², Vzz comes out as +15.2 (asymmetry 0.27) at Yb. That isn't given as a value, since the f shell may be partly filled, and this calculation can't be relied on for which of its orbitals are filled.", "By Löwdin's projections, Co's d orbitals hold 7.27 electrons, and dxy + dx²−y² − (dxz + dyz)/2 − dz² is +0.07, with z along the axis of Vzz. These counts move charge from anions to cations, so they compare only between sites with like neighbours, and to about 0.03 electron. A positive imbalance makes Vzz more positive, but uneven p orbitals, which aren't counted, often outweigh it.", "The remaining notes are on the crystal's structure and ground state.", "The electrons with a U may settle in several states, and this is the lowest that a search found in this cell.", "The ground state's band edges weren't searched for again with spin–orbit coupling, so its gap with that may be too wide."]}, "run_times": {"this_property": ["r²SCAN+U single point with electric field gradients (24 atoms, 96 k-points, spin-polarised): 2.6 min on 16 vCPUs (Intel Xeon).", "r²SCAN+U single point (24 atoms, 96 k-points, spin-polarised): 4.2 min on 16 vCPUs (Intel Xeon).", "Together these used 1.8 vCPU-hours."]}}